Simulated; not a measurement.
{"formula": "Lu2O3", "space_group": "Ia-3", "property": "the elastic constants, and the bulk, shear and Young's moduli", "method": {"name": "small strains, starting from the crystal as relaxed in optB88-vdW", "program": "VASP 6.6.1", "run_in": "optB88-vdW", "as_run": ["VASP strained the relaxed crystal, in optB88-vdW."], "in_general": "The cell is strained slightly along each independent direction, its atoms are relaxed, and the elastic constants are read from the stresses, in the ground state's own method and magnetic order. The moduli are Hill's means for a dense polycrystal at 0 K. They say how a perfect crystal gives at first, and nothing of when it yields or breaks. Our DFT code, VASP or ABINIT gives the forces and stresses, and our own scripts fit the constants to them. Outside our DFT code they also relax the atoms, and they correct VASP's stress for its cutoff."}, "notes": ["VASP strained the relaxed crystal, in optB88-vdW."], "values": {"bulk_modulus_in_GPa": 156, "shear_modulus_in_GPa": 70, "Young's_modulus_in_GPa": 183}, "structure": {"cell": {"a": 10.419}, "sites": [["Lu", "8a", 0, 0, 0], ["Lu", "24d", 0.283, 0, 0.25], ["O", "48e", 0.0974, 0.1419, 0.6298]], "relaxed_in": "optB88-vdW", "starting_structure": "a published one from the Crystallography Open Database, whose coordinates are uncertain"}, "notes_on_the_results": {"notes": ["Elastic constants in GPa (atoms relaxed under strains of about 1%): C₁₁ = 235, C₁₂ = 116, C₄₄ = 78.5.", "A polycrystal, by Hill's mean: bulk modulus 156 GPa, shear modulus 70.2 GPa, Young's modulus 183 GPa, Poisson's ratio 0.30."]}, "run_times": {"this_calculation": ["The learned potential PET-OMat, finite-difference Hessian to precondition DFT's relaxation, 3 runs (40 atoms): 9 to 14 s each on 4 vCPUs (Intel Xeon), summing to 37 s.", "VASP, optB88-vdW relaxation in a fixed cell for the elastic constants, 3 runs (40 atoms, 32 k-points): from 15 min (1 step) to 46 min (3 steps) on 32 vCPUs, summing to 89 min.", "Together these used 47 vCPU-hours."]}}